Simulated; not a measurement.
{"formula": "Hf2NiP2", "space_group": "P6_3/mmc", "property": "plasma frequency and Fermi velocity", "method": {"name": "r²SCAN", "program": "The DFT code and BoltzTraP2 26.3.1", "known_error": "In our tests on 28 metals, its plasma frequencies missed the measured ones by 13% in the median and were mostly too high, most of all in the magnets Fe and FeSn, at 1.7 and 2.6 times the measured."}, "notes": ["BoltzTraP2 interpolated the bands from 720 irreducible k-points. The sums over the Fermi surface are at 300 K, without spin–orbit coupling. The plasma frequency is Drude's, unscreened. All electrons are taken to have one mean free path λ, which isn't calculated. Correlations that make electrons heavier are left out."], "structure": {"cell": {"a": 3.728, "c": 12.908}, "sites": [["Hf", "4f", "1/3", "2/3", 0.61], ["Ni", "2b", 0, 0, 0.25], ["P", "2a", 0, 0, 0], ["P", "2c", "1/3", "2/3", 0.25]], "relaxed_in": "r²SCAN", "starting_structure": "a calculated one from the Alexandria database"}, "values": {"plasma_frequency_eV": 2.6, "rms_fermi_velocity_1e5_m_per_s": 5.44, "resistivity_times_mean_free_path_1e-16_ohm_m2": 42.3, "lowest_plasma_frequency_eV": 2.55, "highest_plasma_frequency_eV": 2.63, "resistivity_times_mean_free_path_along_best_axis_1e-16_ohm_m2": 41.1, "resistivity_times_mean_free_path_along_worst_axis_1e-16_ohm_m2": 44.9}, "ground_state": {"method": "r²SCAN", "program": "dft", "energy_above_hull_meV_per_atom": 0, "magnetic_order": "none"}, "notes_on_the_results": {"notes": ["The plasma frequency is 2.63 eV in the ab plane and 2.55 along c, with a root mean square of 2.60. On their own k-mesh, these sums have 0.14 states per eV and atom at the Fermi level.", "The resistivity times λ is 41.1 × 10⁻¹⁶ Ω m² in the ab plane and 44.9 along c, with a harmonic mean of 42.3."]}, "run_times": {"this_property": ["r²SCAN single point with band energies, 2 runs (10 atoms, 363 k-points): 17 s (bands at 60 k-points) and 22 s (bands at 108 k-points) on 4 vCPUs (AMD EPYC).", "r²SCAN single point with band energies, 5 runs (10 atoms, 363 k-points): from 13 s (bands at 720 k-points) to 21 s (bands at 320 k-points) on 16 vCPUs (AMD EPYC), summing to 84 s.", "BoltzTraP2, band interpolation and Boltzmann transport, 4 runs (10 atoms, 8 bands): from 6 s (60 irreducible k-points) to 9 s (720 irreducible k-points) on 4 vCPUs (AMD EPYC), summing to 27 s.", "Together these used 27 vCPU-minutes."]}}